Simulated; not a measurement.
{"formula": "MgZnGeO4", "space_group": "P4_122", "property": "Pockels effect", "method": {"name": "r²SCAN perturbation theory for χ⁽²⁾, the Raman tensors, the Born charges and the vibrations at Γ, in a clamped cell at 0 K and at low optical frequency", "program": "The DFT code, with our own scripts for combining those by Veithen, Gonze and Ghosez's formula", "known_error": "In our tests on ten bulk crystals with gaps over 1.5 eV in r²SCAN, a main entry was typically 16% from the measured one and 0.6 to 1.3 times it, but three or four times off against films of AlN and GaN, and other entries were rougher."}, "notes": ["r is in Voigt's notation, with x, y and z along a, b and c. Symmetry gives the entries that aren't listed, and all change sign in the inverted crystal.", "Each largest value is over all polarisations of the light and directions of the field. The field's sense, which isn't given, is the one that makes r positive, and its parts' signs follow that.", "A field E changes the refractive index n by −n³rE/2.", "r²SCAN can make the gap of an oxide of Zn far too narrow and the electrons' response too large, as in our tests it made ZnO's d₃₃ three times what Zu et al. (arXiv:2304.14532) measured.", "The remaining notes are on the crystal's structure and ground state.", "The gap in r²SCAN is typically 20 to 30% too narrow, by our tests."], "values": {"largest_r_pm_per_V": 0.0, "largest_n3r_pm_per_V": 0.03, "largest_n3r_over_the_permittivity_along_the_field_pm_per_V": 0.0, "of_the_largest_r": {"light_polarised": "at θ = 45° from z, at any φ", "field": "at θ = 90° from z and at the light's φ plus 90°", "electrons_part_pm_per_V": 0.0, "ions_part_pm_per_V": 0.0, "clamped_permittivity_along_the_field": 9.18, "vibrations_that_give_most": [{"frequency_cm-1": 598, "part_pm_per_V": 0.05, "kinetic_energy": "91% on O"}, {"frequency_cm-1": 451, "part_pm_per_V": 0.04, "kinetic_energy": "71% on O and 25% on Mg"}, {"frequency_cm-1": 189, "part_pm_per_V": -0.04, "kinetic_energy": "60% on Zn, 17% on Ge and 15% on O"}]}, "r_pm_per_V": {"r41": 0.0}, "electrons_parts_pm_per_V": {"r41": 0.0}, "ions_parts_pm_per_V": {"r41": 0.0}, "refractive_indices_for_light_polarised": {"across c": 1.884, "along c": 1.884}}, "structure": {"cell": {"a": 5.895, "c": 8.255}, "sites": [["Mg", "4a", 0, 0.2494, 0], ["Zn", "4c", 0.249, 0.249, 0.375], ["Ge", "4b", 0.5, 0.246, 0], ["O", "8d", 0.0327, 0.2676, 0.7504], ["O", "8d", 0.2679, 0.4812, 0.9809]], "relaxed_in": "r²SCAN", "starting_structure": "a calculated one from the Open Quantum Materials Database"}, "ground_state": {"method": "r²SCAN", "program": "dft", "energy_above_hull_meV_per_atom": 0, "magnetic_order": "none"}, "notes_on_the_results": {"notes": ["The electrons' response keeps r²SCAN's own gap, which is about 3.6 eV on its k-mesh, though a mesh can miss the band edges. The cell is clamped, as above its acoustic resonances, so the part that a piezoelectric strain adds is left out.", "The product n³r is largest for about the same light and field as r.", "The ratio of n³r to the clamped permittivity along the field is largest for about the same light and field as r."]}, "run_times": {"this_property": ["r²SCAN DFPT Raman tensors and χ⁽²⁾ with their ground state (28 atoms, 18 k-points, 75-point k-mesh for the density and further k-points of its own for the field's response): 4.2 min on 16 vCPUs (Intel Xeon).", "r²SCAN DFPT Γ-point phonons, permittivity and Born charges with their ground state (28 atoms, 36 k-points, further k-points of its own for the field's response): 67 s on 16 vCPUs (AMD EPYC).", "Together these used 85 vCPU-minutes."]}}